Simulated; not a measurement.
{"formula": "CuN3", "space_group": "I4_1/amd", "property": "an insulator's optical gap, which is its quasiparticle gap less the exciton's binding", "method": {"name": "G₀W₀ with the Wannier–Mott model, starting from the crystal as relaxed in r²SCAN", "program": "dft", "as_run": ["Optical gap by G₀W₀, with the Wannier–Mott model in place of the Bethe–Salpeter equation, in the DFT code, from r²SCAN's states on its structure from r²SCAN. Spin–orbit coupling, phonons and the ions' screening are left out."], "by_quantity": ["optical gap: G₀W₀ and the Wannier–Mott model, for the lowest exciton, which may be dark or indirect; with the binding by the Wannier–Mott model"], "in_general": "The lowest singlet exciton's binding energy is taken off G₀W₀'s gap from r²SCAN. Spin–orbit coupling, phonons and the ions' screening are left out. The result missed 45 measured optical gaps above 3 eV by 0.4 eV on average, against HSE06's 0.8. It averaged 0.3 eV too low above 5 eV. Those tests extrapolated the basis, where this calculation takes the DFT code's correction for it, and their errors needn't hold where compact d or f levels form a band edge. The DFT code calculates the quasiparticle levels and solves the equation. Our own scripts extrapolate both in k-points, apply the DFT code's correction for the incomplete basis, subtract the binding from the gap, and use the Wannier–Mott formula for an exciton that is too wide.", "caveats": ["No parameter was fitted to measurement, but r²SCAN is G₀W₀'s usual start here because it came nearest to measured gaps in tests, which may have included this crystal."]}, "notes": ["Optical gap by G₀W₀, with the Wannier–Mott model in place of the Bethe–Salpeter equation, in the DFT code, from r²SCAN's states on its structure from r²SCAN. Spin–orbit coupling, phonons and the ions' screening are left out."], "caution": "Some of these results are doubtful; see the notes after them.", "values": {"optical_gap_by_G₀W₀_and_the_Wannier–Mott_model_in_eV": "2.64 (with the binding by the Wannier–Mott model)", "energy_of_the_lowest_direct_exciton_by_G₀W₀_and_the_Wannier–Mott_model_in_eV": 2.64, "excess_of_the_least_direct_gap_over_the_band_gap_by_G₀W₀_before_the_exciton_in_eV": 0, "binding_energy_of_the_exciton_that_the_optical_gap_counts_in_eV": "0.15 (by the Wannier–Mott model)", "band_gap_by_G₀W₀_before_the_exciton_in_eV": 2.79, "is_found_to_have_a_dark_or_weak_lowest_exciton_with_no_bright_line_within_0.4_eV_(counted_as_no_if_its_brightness_isn't_calculated)": false}, "structure": {"origin_choice": 2, "cell": {"a": 8.355, "c": 5.779}, "sites": [["Cu", "8c", 0, 0, 0], ["N", "8d", 0, 0, 0.5], ["N", "16h", 0, 0.0562, 0.6864]], "relaxed_in": "r²SCAN", "starting_structure": "a measured one from the Crystallography Open Database"}, "notes_on_the_results": {"notes": ["Band gap by G₀W₀: 2.79 eV, direct, at Γ.", "The exciton is too wide for the equation's k-meshes, so its binding there isn't settled. The Wannier–Mott model stands in, with r²SCAN's masses and an electronic permittivity of 5.45 by perturbation theory. It gives a binding energy of 0.15 eV. The exciton's brightness isn't calculated.", "Optical gap: 2.64 eV, with a numerical error of about 0.26 eV. That error's share from the basis isn't measured for this crystal, but is taken as 40% of G₀W₀'s correction for it, and at least 0.25 eV.", "The compact d levels of Cu converge very slowly with the basis in GW, so where they form a band edge, the gap rests on the DFT code's correction for that basis, and may be off by a few tenths of an eV."], "on_the_method": {"caveats": ["The exciton is too wide for the equation's k-meshes, so its binding there isn't settled. The Wannier–Mott model stands in, with r²SCAN's masses and an electronic permittivity of 5.45 by perturbation theory. It gives a binding energy of 0.15 eV.", "The compact d levels of Cu converge very slowly with the basis in GW, so where they form a band edge, the gap rests on the DFT code's correction for that basis, and may be off by a few tenths of an eV."], "uncertainty_of_the_calculation": {"optical gap": "0.26 eV"}}}, "run_times": {"this_calculation": ["G₀W₀@r²SCAN quasiparticle energies with their ground state, 2 runs (16 atoms, 526 bands, 100 eV screening cutoff): 2.3 min (45 k-points) and 11 min (81 k-points) on 16 vCPUs.", "G₀W₀@r²SCAN quasiparticle energies without the basis correction, with their ground state (16 atoms, 81 k-points, 526 bands, 100 eV screening cutoff): 87 s on 16 vCPUs (Intel Xeon).", "G₀W₀@r²SCAN quasiparticle energies with the basis correction, with their ground state (16 atoms, 81 k-points, 345 bands, 100 eV screening cutoff): 1.7 min on 16 vCPUs (Intel Xeon).", "r²SCAN single point with band energies, 2 runs (16 atoms): 10 s (45 k-points, bands at 20 k-points) and 10 s (256 k-points, bands at 15 k-points) on 4 vCPUs.", "r²SCAN single point with band energies (16 atoms, 256 k-points, bands at 53 k-points): 6 s on 16 vCPUs (AMD EPYC).", "r²SCAN DFPT permittivity and Born charges with their ground state (16 atoms, 256 k-points, 1,280-point k-mesh for the field's response in a reduced basis): 5.2 min on 16 vCPUs (AMD EPYC).", "BSE@r²SCAN singlet and triplet excitons with their ground state and RPA screening, 4 runs (16 atoms, 12 valence and 4 conduction bands, 162 empty bands in the screening, 50 eV screening cutoff): from 76 s (5×5×5 k-mesh) to 3.6 min (192 k-points) on 16 vCPUs (AMD EPYC), summing to 7.9 min.", "Together these used 7.8 vCPU-hours."]}}